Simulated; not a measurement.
{"formula": "BaCaCuO3", "space_group": "C2/m", "property": "a calculation that gave no result", "of": {"calculation": "magnetocrystalline anisotropy", "settings": {"functional": "r2SCAN", "self-consistent": false}}, "method": {"name": "magnetocrystalline anisotropy, for the crystal as relaxed in r²SCAN+U (U = 3 eV on Cu)", "program": "dft"}, "notes": ["The remaining notes are on the crystal's structure and ground state.", "In our tests on ten oxides and oxychlorides of divalent Cu, the gap in r²SCAN with a U missed measured ones by 0.4 eV on average, and was from 1.0 too narrow to 0.4 too wide.", "r²SCAN+U can choose the wrong magnetic order, or give one to a crystal that really has none."], "structure": {"cell": {"a": 13.048, "b": 3.909, "c": 7.135, "beta": 105.4}, "sites": [["Ba", "4i", 0.145, 0, 0.0773], ["Ca", "4i", 0.1488, 0, 0.5687], ["Cu", "4i", 0.4981, 0, 0.7131], ["O", "4i", 0.001, 0, 0.286], ["O", "4i", 0.3412, 0, 0.6483], ["O", "4i", 0.3474, 0, 0.2018]], "relaxed_in": "r²SCAN+U (U = 3 eV on Cu)", "starting_structure": "a calculated one from the Alexandria database"}, "ground_state": {"method": "r²SCAN+U", "program": "dft", "energy_above_hull_meV_per_atom": 41, "magnetic_order": "antiferromagnetic"}, "notes_on_the_results": {"notes": ["The anisotropy is not settled, since second variation couldn't be solved, and self-consistent runs alone aren't made for an order of so low a symmetry. The finest k-mesh has 36 points, with a smearing of 0.05 eV."]}, "run_times": {"this_calculation": ["r²SCAN single point with force-theorem magnetic anisotropy, stopped by an error (24 atoms, 36 k-points, spin-polarised): 55 s on 16 vCPUs (AMD EPYC).", "r²SCAN single point (24 atoms, 36 k-points, spin-polarised): 18 s on 16 vCPUs (AMD EPYC).", "pymatgen, Ewald sums of magnetic dipoles: 1 s on 4 vCPUs (Intel Xeon).", "Together these used 20 vCPU-minutes."]}}